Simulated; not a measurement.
{"formula": "RbPaS3", "space_group": "Pm-3m", "property": "point defect", "of": {"defect": "N on S's site"}, "method": {"name": "r²SCAN+rVV10 supercell at one k-point, searched from several starting structures in PBEsol, corrected for its size, and set against HSE06's band edges", "program": "VASP 6.6.1, with our DFT code for the band edges and the permittivity, and pydefect 0.10.1 for the correction", "known_error": "Twenty-four acceptors' levels were 0.26 eV from measured ones on average, and mostly too deep; formation energies were 0.5 eV off for Schottky and Frenkel pairs, nearly all in halides, and a like calculation of neutral oxygen vacancies was 0.8 eV off."}, "notes": ["Charges from +3 to −1 were calculated, in a supercell of 50 atoms whose images lie 11.7 Å apart. There, at one mean-value k-point, away from Γ, VASP relaxed 16 defect structures with PBEsol, and then, with r²SCAN+rVV10, the best at each charge that the defect held. A relaxation stops, often at its first step in the second functional, once it is predicted to gain under 4 meV more in the first or 8 meV in the second, and that gain is counted. One that runs out of steps may have up to 50 meV left. The size correction (after Kumagai and Oba) uses a static permittivity of 26.", "N₂ is taken as no richer than at 1000 K and 1 bar, and all else is at 0 K.", "The remaining notes are on the crystal's structure and ground state.", "Few compounds of Pa have been made, so a missing competing phase is likelier than usual.", "The gap in r²SCAN+rVV10 is typically 20 to 30% too narrow, by our tests.", "With spin–orbit coupling a gap in r²SCAN+rVV10 is usually too narrow, so it needn't be nearer the real one than the gap without."], "caution": "Some of these results are doubtful; see the notes after them.", "structure": {"cell": {"a": 5.238}, "sites": [["Rb", "1a", 0, 0, 0], ["Pa", "1b", 0.5, 0.5, 0.5], ["S", "3c", 0, 0.5, 0.5]], "relaxed_in": "r²SCAN+rVV10", "starting_structure": "a calculated one from the Open Quantum Materials Database"}, "values": {"host_band_gap_eV": 2.12, "stable_charges": null, "transition_levels": [{"charges": "+2/+1", "above_valence_band_eV": null, "below_conduction_band_eV": null}, {"charges": "+1/-1", "above_valence_band_eV": null, "below_conduction_band_eV": null}], "formation_energy_with_fermi_level_at_valence_band_top_eV": {"+3": 2.56, "+2": 2.29, "+1": null, "-1": 2.65}, "formation_energy_with_fermi_level_in_mid_gap_eV": 1.58, "growth_for_these_energies": {"favours_the_defect": "most", "chemical_potentials_from_elements_at_0_K_eV": {"N": -1.03, "S": -0.79}, "in_equilibrium_with": ["N₂ gas at 1000 K and 1 bar", "solid Rb₃PaS₄ (structure by analogy)", "solid PaNS from OQMD"]}, "unpaired_electrons": {"+2": 1, "+1": 0, "-1": 0}}, "ground_state": {"method": "r²SCAN+rVV10", "program": "our DFT code", "energy_above_hull_meV_per_atom": 0, "magnetic_order": "none"}, "notes_on_the_results": {"notes": ["Aligned by the mean electrostatic potential, HSE06's valence-band top lies 0.27 eV below r²SCAN+rVV10's, and its conduction-band bottom 0.33 eV above r²SCAN+rVV10's, whose gap is 1.52 eV with the supercell's settings. These values leave out spin–orbit coupling, which narrows the ground state's gap by 0.28 eV. Unless it is said below, a deep level stays put while those edges move, so its depth changes by that edge's shift.", "At a charge of −1, it has 2 Pa at 2.10 Å, where S had 2 Pa at 2.62 Å. At a charge of +2, with one unpaired electron and 81% of the atoms' spin on one N and one S, it has 1 S at 1.63 Å and 1 Pa at 2.20 Å, where S had 2 Pa at 2.62 Å (of which 1 Pa is now 4.16 Å away), and lies 2.0 Å off the site.", "Much of the conduction-band bottom lies on Pa, whose 5f levels r²SCAN+rVV10 misplaces, so the defect's levels are less sure than usual.", "The closed shell at a charge of +1 came out unstable beside a stable open one, from whose structure it wasn't started. So a lower form or spin of it may have been missed, and its energy and levels aren't settled.", "These numbers aren't settled, and are only for information. The charges that came out stable are +2 and −1. With the Fermi level at the valence-band top, the formation energy came out at 2.68 eV at a charge of +1. Counted from the valence-band top, the runs put the level (+2/−1) at 0.12 eV.", "Its structure at a charge of +1 isn't described here, and may differ by bonds that are broken or made. At a charge of +2 it has moved so far that it is really an interstitial beside a vacancy. Only the nearest neighbours are listed, so longer bonds may be left out."]}, "run_times": {"this_property": ["Our DFT code, r²SCAN single point, 2 runs (5 atoms): 4 s (54 k-points) and 6 s (256 k-points) on 4 vCPUs (AMD EPYC).", "Our DFT code, r²SCAN single point with band energies, 3 runs (5 atoms): from 4 s (54 k-points, bands at 9 k-points) to 6 s (128 k-points, bands at 4 k-points) on 4 vCPUs, summing to 16 s.", "Our DFT code, HSE06 single point (5 atoms, 54 k-points): 8 s on 16 vCPUs (Intel Xeon).", "Our DFT code, r²SCAN DFPT Γ-point phonons, permittivity and Born charges with their ground state (5 atoms, 5×5×5 k-mesh, 6×6×6 k-mesh for the field's response in a reduced basis, 10×10×10 k-mesh for the sum of the electric susceptibility): 2.3 min on 4 vCPUs (Intel Xeon).", "pydefect, finite-size charge corrections, 23 runs: 2 to 3 s each on 4 vCPUs (AMD EPYC), summing to 59 s.", "Its runs, timed or not, include those on the perfect crystal, and any on an element, but not those behind its hull of competing phases."]}}